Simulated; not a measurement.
{"formula": "Fe2MoAl", "space_group": "Fm-3m", "property": "relaxed structure and formation energy", "method": {"name": "r²SCAN", "program": "dft", "known_error": "On magnetic metals in our tests, it missed measured formation enthalpies by 0.08 eV per atom and volumes by 2% on average. Its competing phases and elements may have used one too. Put on one zero, their energies agreed within 0.13 meV per atom in nine of ten, but about one magnetic run in fifty ended in another state."}, "notes": ["A learned potential took the relaxation's first steps, and DFT finished it. No distortion of lower symmetry was looked for, except any that an order of spins or orbitals brings, so the crystal may be unstable against one.", "The hull is built from a list of measured and predicted phases of these elements, in the same method. Most of those were relaxed by a learned potential and then loosely by DFT, which in a few left the potential's cell as it was.", "In our tests the cohesive energies of 22 transition metals missed by 0.4 eV per atom on average, and a compound carries its elements' errors in proportion.", "The states at the Fermi level are averaged over about 0.1 eV.", "Our list of phases has no other structure of this formula, so none was compared.", "r²SCAN puts the magnetic metals Cr, Fe and Co too low in energy beside many of their compounds, so one that has been made can seem unstable, most of all where that element is among its competing phases. In our tests, the formation energies of CoSb, Co₂P, Zr₂Co, HfCo₂, FeGe, FeSi and Cr₃Si lay about 0.1 to 0.2 eV per atom above measured ones, but those of Pt's alloys with Cr or Fe (CrPt₃, FePt, FePt₃ and Fe₃Pt) lay about as far below.", "r²SCAN can give a metal moments that are too large, or that the real one lacks, and can choose the wrong order."], "caution": "Some of these results are doubtful; see the notes after them.", "values": {"formation_energy_eV_per_atom": -0.111, "energy_above_hull_meV_per_atom": 99, "cohesive_energy_eV_per_atom": 4.75, "band_gap_eV": 0.0, "states_at_fermi_level_per_eV_per_atom": 0.54, "unenhanced_sommerfeld_coefficient_mJ_per_K2_per_mol_of_atoms": 1.27, "density_g_per_cm3": 7.51, "volume_Å3_per_atom": 12.97, "magnetic_order": "antiferromagnetic", "kind_of_order_is_decided_in_this_method": true, "net_moment_μB_per_formula_unit": 0.0, "dimensions_of_bonding": 3, "is_polar": false, "nearest_neighbours_Å": {"Fe–Al": 2.56, "Fe–Mo": 2.56}, "neighbours": {"Fe": "4 Al at 2.56 Å, 4 Mo at 2.56 Å and 6 Fe at 2.96 Å", "Mo": "8 Fe at 2.56 Å and 6 Al at 2.96 Å", "Al": "8 Fe at 2.56 Å and 6 Mo at 2.96 Å"}, "lowest_mixture_of_other_formulas": [{"formula": "Fe3Al", "space_group": "R-3m", "share_of_atoms": 0.667, "formation_energy_eV_per_atom": -0.188, "structure_is_from": "our own calculations"}, {"formula": "Mo3Al", "space_group": "Pm-3n", "share_of_atoms": 0.333, "formation_energy_eV_per_atom": -0.257, "structure_is_from": "the Materials Project"}], "energy_above_that_mixture_meV_per_atom": 99}, "structure": {"cell": {"a": 5.921}, "sites": [["Fe", "8c", 0.25, 0.25, 0.25], ["Mo", "4a", 0, 0, 0], ["Al", "4b", 0.5, 0.5, 0.5]], "relaxed_in": "r²SCAN", "before_relaxation": {"source": "a calculated one from the Materials Project", "space_group": "Fm-3m", "cell": {"a": 5.861}, "sites": [["Fe", "8c", 0.25, 0.25, 0.25], ["Mo", "4a", 0, 0, 0], ["Al", "4b", 0.5, 0.5, 0.5]]}}, "notes_on_the_results": {"notes": ["The formation energy is relative to ferromagnetic bcc Fe, bcc Mo and fcc Al.", "The relaxed crystal is itself among the listed phases, one from the Materials Project, and the Materials Project or the COD lists a sample in its space group.", "In its magnetic order, a distortion strains the crystal by up to 1.0%, which is averaged out in the structure that is given."]}, "run_times": {"relaxation_and_ground_state": ["r²SCAN single point, 4 runs (4 atoms, spin-polarised): from 5 s to 23 s (both of those: 1,024 k-points, light settings) on 4 vCPUs, summing to 40 s.", "r²SCAN relaxation, 6 runs (spin-polarised): from 5 s (4 atoms, 9×9×9 k-mesh, 4 steps) to 45 s (8 atoms, 392 k-points, 8 steps) on 4 vCPUs, summing to 1.9 min.", "r²SCAN single point, 19 runs: from 3 s (4 atoms, 1,024 k-points, light settings) to 16 s (8 atoms, 512 k-points, spin-polarised, light settings) on 4 vCPUs, summing to 2.8 min.", "r²SCAN single point with band energies (8 atoms, 864 k-points, bands at 207 k-points, spin-polarised): 43 s on 4 vCPUs (Intel Xeon Platinum 8488C).", "Together these used 24 vCPU-minutes."]}}